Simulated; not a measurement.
{"formula": "Y4Mg3Ni2", "space_group": "P2/m", "property": "core-level shift in X-ray photoemission", "of": {"line": "Mg 2p", "reference": "magnesium, in space group 194"}, "method": {"name": "r²SCAN without spin–orbit coupling, with a core electron lifted to the Fermi level on one atom in a supercell of 36 atoms, and the valence electrons relaxed (ΔSCF). Our own script subtracts the reference crystal's result", "program": "VASP 6.6.1", "known_error": "In our tests on 43 lines of metals it missed the measured shifts by 0.3 eV on average, and Pd's and Pt's in intermetallics were about 0.6 too high."}, "notes": ["The sites of Mg are numbered as the structure lists them, and a value without a site is the mean over its atoms.", "A positive shift is a higher binding energy than the reference's. The initial-state part is from the level's depth in the ground state, and the screening part is positive where the hole is screened less well than in the reference. Satellites, vibrations and surfaces are left out.", "The level's depth is from the crystal's own cell, and the screening part from two runs of the supercell with the same settings, with the hole and without. There the hole's atom is a species of its own, and the others may have softer PAW files.", "The reference was calculated at its measured structure."], "structure": {"cell": {"a": 7.494, "b": 3.622, "c": 8.4, "beta": 108.3}, "sites": [["Y", "2m", 0.0907, 0, 0.7228], ["Y", "2m", 0.3934, 0, 0.1735], ["Mg", "1b", 0, 0.5, 0], ["Mg", "2n", 0.2954, 0.5, 0.5011], ["Ni", "2n", 0.3452, 0.5, 0.8928]], "relaxed_in": "r²SCAN", "starting_structure": "a calculated one, made by putting other elements into a structure from the Materials Project or the Crystallography Open Database and relaxing it with the learned potential PET-OMat"}, "values": {"binding_energy_from_the_fermi_level_eV": 48.76, "binding_energy_shift_eV": -0.74, "initial_state_part_eV": -0.73, "screening_part_eV": -0.01, "binding_energy_from_the_fermi_level_by_site_eV": {"Mg1": 48.57, "Mg2": 48.86}, "binding_energy_shift_by_site_eV": {"Mg1": -0.93, "Mg2": -0.64}, "initial_state_part_by_site_eV": {"Mg1": -0.94, "Mg2": -0.62}, "screening_part_by_site_eV": {"Mg1": 0.0, "Mg2": -0.01}, "counted_from": "the Fermi level", "reference_counted_from": "the Fermi level"}, "ground_state": {"method": "r²SCAN", "program": "our DFT code", "energy_above_hull_meV_per_atom": 0, "magnetic_order": "none"}, "run_times": {"this_property": ["VASP, r²SCAN ground state with its core levels, 2 runs: 19 s (2 atoms, 5,733 k-points) and 8.3 min (9 atoms, 420 k-points) on 16 vCPUs (AMD EPYC).", "VASP, r²SCAN ΔSCF core-level binding energy from a ground state and a core-hole run, 3 runs (36 atoms): from 2.1 min (48 k-points) to 16 min (36 k-points) on 16 vCPUs, summing to 33 min.", "Together these used 11 vCPU-hours.", "Its runs, timed or not, include those on its reference."]}}